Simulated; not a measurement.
{"film": "amorphous GeSe₂", "gas": "Xe", "method": "Plane-wave PAW DFT in VASP 6.6.1, at Γ, in fixed periodic cells with one neutral molecule or atom of the gas. The learned potential PET-MAD-S 1.6, with D3, proposed the sites and paths, and chose the optimiser's steps. Any structure here was then relaxed on r²SCAN+rVV10's own forces, with a cutoff of 400 eV and VASP's standard PAW datasets for most non-metals. Those settings also gave the vibrations, and leave multiple bonds such as N₂'s about 1% too long. Energies are single points at those structures, with more accurate datasets and a cutoff of 600 eV, in r²SCAN+rVV10, rev-vdW-DF2, PBE0-D3(BJ) and r²SCAN. The last lacks long-range dispersion, and any of them may prefer another site or path than the first's. Spin is assumed to be absent. Energies have no zero-point or thermal term, unless they say so.", "cells": "The film is modelled by 6 periodic cells, with no surface, which were chosen from 10 for a low energy and a wide gap. First a learned NEP potential quenched them from the melt at a median of about 0.5 K/ps under 0.3 GPa, and the learned PET-MAD-S 1.6 annealed those. r²SCAN, in an earlier build of our DFT code, then aged each by keeping whichever of over 100 local disturbances lowered it, and r²SCAN+rVV10 relaxed it to zero stress. This case tried 5 of them, with their atoms relaxed again in VASP.", "check_against_measurements": "This case has no verdict of its own. r²SCAN+rVV10's medians, with zero-point energy, were compared with measurements by marks that were set beforehand. For He, Ne, H₂, O₂, Ar and N₂ in plain, melt-quenched amorphous SiO₂ they're 0.07 eV from silica glass's heats of solution on average, and five bind too strongly. That passes the mark of 0.1 eV, but is 64% of their mean size, so it shows little more than that they're small. SiO₂ of ordinary density that was built by bond switching does the same.", "known_errors": "These are in r²SCAN+rVV10, with percentages of the values' mean size. A case's cells scatter by 0.12 eV (33%) on average, as a standard deviation, so a median of five is itself rough. In cells of 22 films, nearly all of light elements, eight k-points, relaxing at the final settings, or single points in a second code (our DFT code) each moved the value by at most 0.006 eV (under 2%) on average, as did eight copies of the cell with one molecule, in the learned potential. A harder search from another seed found a site more than 0.05 eV lower in 1 of 30 cells, by 0.38 eV (57% of that one).", "film_alone": {"atoms_in_a_cell": {"Ge": 34, "Se": 68}, "density_g_per_cm3": 4.17, "median_gap_at_Γ_eV": {"r²SCAN+rVV10": 1.17, "rev-vdW-DF2": 0.94, "PBE0-D3(BJ)": 2.36, "r²SCAN": 1.17}}, "definitions": "A cell's energy of solution is that of moving one molecule or atom from the vacuum to the lowest site found in that cell, and is negative where it binds. The gas has to stay whole, with no new covalent bond, though it may bind to a metal's ion, and H₂O, NH₃, HF and H₂ to any cation. The potential relaxed it from dozens of starts in each cell, and r²SCAN+rVV10 from the lowest few of those. A real film also has rare sites that cells so small lack, which could hold the first of a gas more tightly. The gas's vibrations are harmonic, with the film held. One whose force constant is negative or under 0.05 eV/Å² is listed as soft, and is raised to that wherever it's used. The film's strain energy is that of its atoms as they stand, with the gas taken away, minus the relaxed film's. Two of the film's atoms count as bonded up to 0.33 Å beyond their covalent radii's sum, but not a metal to a metal, Si or Ge, nor two cations that only share an edge. A bond is listed as broken or made only if their distance also changes by more than 0.5 Å.", "cells_with_a_value": 5, "median_energy_of_solution_eV": {"r²SCAN+rVV10": -0.17, "rev-vdW-DF2": -0.19, "PBE0-D3(BJ)": -0.28, "r²SCAN": 0.18}, "methods_with_dispersion_agree": {"on_the_sign": true, "spread_eV": 0.11, "as_a_percent_of_r²SCAN+rVV10's": 65}, "r²SCAN+rVV10's_median_with_the_gas's_zero-point_energy_eV": -0.16, "by_cell": {"cell 1": {"energy_above_the_free_gas_eV": {"r²SCAN+rVV10": -0.15, "rev-vdW-DF2": -0.17, "PBE0-D3(BJ)": -0.28, "r²SCAN": 0.2}, "r²SCAN+rVV10": {"zero-point_energy_above_the_free_gas's_eV": 0.01, "gas's_wavenumbers_per_cm": [30, 40, 60], "nearest_contacts_Å": "Xe···Se 3.60, Xe···Se 3.63, Xe···Se 3.75, Xe···Se 3.84, Xe···Se 3.85, Xe···Se 4.05", "gas's_Bader_charge": 0.01, "from_its_centre_to_the_untouched_film's_nearest_atom_Å": 1.84, "film's_largest_move_Å": "Se 2.22", "film's_strain_energy_eV": 0.09, "film's_bonds_changed": "none", "film's_atoms_within_4_Å_of_that_centre": "Se 0.14 -3.14 -1.77; Se 1.01 1.35 3.21; Se -3.72 -0.27 0.40; Se 2.88 2.24 -1.21; Se -0.65 3.75 -0.58"}}, "cell 2": {"energy_above_the_free_gas_eV": {"r²SCAN+rVV10": -0.27, "rev-vdW-DF2": -0.27, "PBE0-D3(BJ)": -0.39, "r²SCAN": 0.06}, "r²SCAN+rVV10": {"zero-point_energy_above_the_free_gas's_eV": 0.01, "gas's_wavenumbers_per_cm": [20, 40, 60], "nearest_contacts_Å": "Xe···Se 3.78, Xe···Se 3.83, Xe···Se 3.88, Xe···Se 3.99, Xe···Se 4.00, Xe···Ge 4.10", "gas's_Bader_charge": 0.0, "from_its_centre_to_the_untouched_film's_nearest_atom_Å": 3.56, "film's_largest_move_Å": "Se 0.28", "film's_strain_energy_eV": 0.06, "film's_bonds_changed": "none", "film's_atoms_within_4_Å_of_that_centre": "Se 1.68 -3.13 -1.27; Se -1.83 -1.96 -2.73; Se 0.27 2.39 3.04; Se 3.89 0.27 0.82; Se -3.27 1.20 1.96"}}, "cell 3": {"energy_above_the_free_gas_eV": {"r²SCAN+rVV10": -0.3, "rev-vdW-DF2": -0.31, "PBE0-D3(BJ)": -0.4, "r²SCAN": 0.03}, "r²SCAN+rVV10": {"zero-point_energy_above_the_free_gas's_eV": 0.01, "gas's_wavenumbers_per_cm": [30, 40, 50], "nearest_contacts_Å": "Xe···Se 3.75, Xe···Se 3.94, Xe···Se 3.97, Xe···Se 4.04, Xe···Se 4.06, Xe···Se 4.06", "gas's_Bader_charge": 0.0, "from_its_centre_to_the_untouched_film's_nearest_atom_Å": 3.58, "film's_largest_move_Å": "Se 0.19", "film's_strain_energy_eV": 0.03, "film's_bonds_changed": "none", "film's_atoms_within_4_Å_of_that_centre": "Se -0.73 1.54 3.34; Se 1.26 -2.20 -3.02; Se 1.84 1.58 -3.15"}}, "cell 4": {"energy_above_the_free_gas_eV": {"r²SCAN+rVV10": -0.09, "rev-vdW-DF2": -0.09, "PBE0-D3(BJ)": -0.22, "r²SCAN": 0.28}, "r²SCAN+rVV10": {"zero-point_energy_above_the_free_gas's_eV": 0.01, "gas's_wavenumbers_per_cm": [50, 60, 70], "nearest_contacts_Å": "Xe···Se 3.61, Xe···Se 3.68, Xe···Se 3.69, Xe···Se 3.77, Xe···Ge 3.83, Xe···Se 3.87", "gas's_Bader_charge": 0.0, "from_its_centre_to_the_untouched_film's_nearest_atom_Å": 3.31, "film's_largest_move_Å": "Se 0.35", "film's_strain_energy_eV": 0.12, "film's_bonds_changed": "none", "film's_atoms_within_4_Å_of_that_centre": "Se -2.67 -2.15 -1.12; Se 2.52 2.54 -0.84; Se 1.88 -1.58 2.77; Se 1.78 -0.22 -3.32; Ge -1.77 1.38 3.10; Se -0.86 3.77 0.11; Ge 1.43 2.13 -2.93; Se 0.51 2.44 3.01"}}, "cell 5": {"energy_above_the_free_gas_eV": {"r²SCAN+rVV10": -0.17, "rev-vdW-DF2": -0.19, "PBE0-D3(BJ)": -0.27, "r²SCAN": 0.18}, "r²SCAN+rVV10": {"zero-point_energy_above_the_free_gas's_eV": 0.01, "gas's_wavenumbers_per_cm": [30, 40, 60], "nearest_contacts_Å": "Xe···Se 3.78, Xe···Se 3.80, Xe···Se 3.87, Xe···Se 3.87, Xe···Se 4.05, Xe···Se 4.10", "gas's_Bader_charge": -0.01, "from_its_centre_to_the_untouched_film's_nearest_atom_Å": 3.24, "film's_largest_move_Å": "Se 0.62", "film's_strain_energy_eV": 0.14, "film's_bonds_changed": "none", "film's_atoms_within_4_Å_of_that_centre": "Se -3.26 -1.60 1.08; Se 2.48 0.74 -2.78; Se -1.39 0.38 3.59; Se 0.75 3.79 0.25"}}}, "notes_on_the_results": {"doubts": ["At cell 1's lowest site, the film has settled 0.18 eV below its first form, even with the gas taken out, so that energy counts from the settled film."]}, "run_times": ["r²SCAN+rVV10 relaxation and vibrations of the free gas, in VASP (1 atoms): 48 s on 16 vCPUs (AMD EPYC).", "single points in r²SCAN+rVV10, then rev-vdW-DF2, then r²SCAN, then PBE0-D3(BJ), in VASP, 18 runs (1 to 103 atoms): 169 to 10,126 s each on 16 vCPUs (AMD EPYC, Intel Xeon).", "r²SCAN+rVV10 relaxation of the film alone, in VASP, 12 runs (102 atoms): 829 to 4,793 s each on 16 vCPUs (AMD EPYC, Intel Xeon).", "the search for sites and paths with the learned potential PET-MAD-S 1.6, 5 runs (103 atoms): 1,072 to 4,041 s each on 16 vCPUs (AMD EPYC).", "r²SCAN+rVV10 relaxation of the gas at a site, in VASP, 20 runs (103 atoms): 458 to 1,717 s each on 16 vCPUs (AMD EPYC, Intel Xeon).", "r²SCAN+rVV10 search for the saddle at a top, in VASP, 27 runs (103 atoms): 965 to 12,971 s each on 16 vCPUs (AMD EPYC, Intel Xeon).", "r²SCAN+rVV10 relaxations from both sides of the highest top, in VASP, 5 runs (103 atoms): 5,758 to 8,426 s each on 16 vCPUs (AMD EPYC, Intel Xeon).", "single points in r²SCAN+rVV10, in VASP, 10 runs (102 atoms): 677 to 1,355 s each on 16 vCPUs (AMD EPYC, Intel Xeon).", "r²SCAN+rVV10 vibrations of the gas in the held film, in VASP, 10 runs (103 atoms): 1,190 to 2,537 s each on 16 vCPUs (AMD EPYC, Intel Xeon)."]}